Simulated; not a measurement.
{"formula": "ZnTe", "space_group": "P6_3mc", "property": "refractive index and optical absorption", "method": {"name": "r²SCAN+rVV10 by independent particles, moved to HSE06's gap, without excitons, local fields, phonons or spin–orbit coupling", "program": "dft", "known_error": "In our tests on 54 crystals with direct gaps over 1.2 eV, it missed the refractive index measured below the gap by 3% on average, while Abbe numbers were about a quarter too high, and absorption near the edge was often only half the measured."}, "notes": ["If p, d or f levels of Te form a band edge, spin–orbit coupling mixes them, which can shrink the spread between polarisations.", "The onsets share the error of HSE06's gap. In our tests on 150 semiconductors to which it gave 1 to 4 eV, HSE06 missed the measured gap by 0.3 eV on average, and was up to about 1 eV too narrow in ionic ones.", "The remaining notes are on the crystal's structure and ground state.", "A real form can lie above another if it is made at high pressure or temperature. DFT can also misrank two forms, as r²SCAN puts rutile above anatase, and hcp Co above bcc.", "The gap in r²SCAN+rVV10 is typically 20 to 30% too narrow, by our tests.", "With spin–orbit coupling a gap in r²SCAN+rVV10 is usually too narrow, so it needn't be nearer the real one than the gap without."], "caution": "Some of these results are doubtful; see the notes after them.", "structure": {"cell": {"a": 4.288, "c": 7.066}, "sites": [["Zn", "2b", "1/3", "2/3", 0], ["Te", "2b", "1/3", "2/3", 0.3732]], "relaxed_in": "r²SCAN+rVV10", "starting_structure": "a measured one from the Crystallography Open Database"}, "values": {"refractive_index_at_long_wavelengths": 2.71, "electronic_permittivity": 7.33, "refractive_index_at_589_nm": 2.96, "refractive_index_at_589_nm_by_polarisation": {"across c": 2.95, "along c": 2.98}, "birefringence_at_long_wavelengths": 0.023, "birefringence_at_589_nm": 0.022, "abbe_number": null, "onset_of_direct_absorption_at_1_per_μm_eV": 2.42, "onset_above_band_gap_eV": 0.07, "onset_of_direct_absorption_at_10_per_μm_eV": 3.47, "direct_absorption_at_589_nm_per_μm": 0, "efficiency_of_an_ideal_solar_cell_0.5_μm_thick_by_direct_absorption_percent": 13.6}, "measured": ["Measured on ZnTe (sphalerite, F-43m): electronic permittivity 7.28.", "Measured on ZnTe (F-43m): electronic permittivity 7.3 (optical dielectric constant).", "Measured on ZnTe (cubic, point group -43m, F-43m): refractive index 2.93 (single crystal, at 690 nm).", "Measured on ZnTe (F-43m): refractive index 3.1 (300 K, near band gap, long-wavelength side).", "Measured on ZnTe (cubic, F-43m): refractive index 2.7 (at 10600 nm).", "Measured on ZnTe (F-43m): refractive index 2.98 (at 632 nm).", "Measured on ZnTe (F-43m): refractive index 2.79 (at 1064 nm).", "Measured on ZnTe (cubic, point group -43m, F-43m): refractive index 3.06 (single crystal, at 589 nm).", "Measured on ZnTe (cubic (-43m), F-43m): refractive index 2.91 (at 700 nm).", "Measured on ZnTe (cubic, F-43m): refractive index 2.99 (at 633 nm)."], "ground_state": {"method": "r²SCAN+rVV10", "program": "dft", "energy_above_hull_meV_per_atom": 6, "magnetic_order": "none"}, "notes_on_the_results": {"notes": ["Every transition is moved up by 0.47 eV, which makes the least direct gap 2.35 eV, as in HSE06. That is also its band gap.", "The transition across r²SCAN+rVV10's least direct gap, at Γ, is allowed: its Kane energy 2|p|²/m is 9.2 eV, as a mean over polarisations (14 across c and 0.00 along c). That is summed over the 2 transitions within about 0.03 eV of the lowest. Another strong transition lies only 0.13 eV higher, and isn't counted.", "Some polarisation reaches 1 per μm at 2.38 eV, and at 2.50 eV all of them do, a spread of 0.12 eV. By axis, it is first reached at 2.38 eV across c and 2.50 eV along c.", "Up to 9 eV, the mean ε₂, smoothed, has peaks of 19 at 4.7 eV and 14 at 6.0 eV.", "The mean index rises by 0.2552 from 656 to 486 nm, for an Abbe number of 7.7, which doesn't count, since the crystal absorbs at or near those wavelengths.", "Sunlight (AM1.5G) offers 8.2 mA/cm² above the band gap of 2.35 eV, of which a film 500 nm thick on a mirror, with no reflection at its front, absorbs 7.2. With only the radiative loss of a perfect absorber with that gap, a film's efficiency would be 13.6%.", "Spin–orbit coupling, which is left out, narrows the least direct gap by 0.32 eV, and may move the onsets by as much. The absorption at 589 nm could then be much stronger. A solar cell's efficiency could be far from this one.", "The remaining notes are on the crystal's structure and ground state.", "The crystal lies 6 meV per atom above another structure of this formula, a measured one (COD 1523214) in space group F-43m."]}, "run_times": {"this_property": ["HSE06 single point with band energies (4 atoms, 108 k-points, bands at 2 k-points): 18 s on 16 vCPUs (Intel Xeon).", "r²SCAN+rVV10 single point with independent-particle optics, 2 runs (4 atoms, 196 k-points): 7 s (1 k-point for the optics, 9 empty bands) and 42 s (21 empty bands) on 4 vCPUs (AMD EPYC).", "Together these used 8.1 vCPU-minutes."]}}